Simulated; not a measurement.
{"formula": "Ni2Ru2Ir", "space_group": "P2_1/m", "property": "orbital make-up of the electronic states", "method": {"name": "r²SCAN, with Löwdin's projections of the states", "program": "our DFT code", "known_error": "In our tests on 61 crystals, our DFT code and VASP agreed within 0.05 eV on a centre and 1 point on a share nine times in ten, but another choice of orbitals often changes a share by 10 to 60% of itself, and typically moves a centre by 0.1 eV, or by 0.3 for an early metal's d and 0.7 for a metal's p."}, "notes": ["Our DFT code projects the states on free atoms' orbitals, made orthogonal by Löwdin's method, and our own script averages over energy, so counts and shares are approximate.", "A shell's centre is the mean energy of the middle 80% of its filled states, over all its element's atoms, and its marks are the means around their 10% and 90% points. Its count includes its share of the bonds, so a formally empty shell has one too.", "Energies are from the Fermi level, and states are counted down to −12 eV. A shell may have gaps between its marks, so its centre is a mean and needn't be a level. Weight in a distant band can pull a mark far out, and the centre too.", "Densities of states are of both spins, and are converged to about 5%, except beside narrow peaks and in dips. Those at the Fermi level are averaged over about 0.1 eV, so beside a steep edge they take in its tail.", "The rest of the states lies in shells that aren't named, such as most elements' outer s, or in no orbital, as between the atoms. Most metals' empty p shells aren't projected on, so their neighbours' counts and shares take in part of that weight.", "These states are calculated without spin–orbit coupling, which would split Ir 5d."], "values": {"filled_shells": {"Ni 3d": {"electrons_per_atom": 8.8, "centre_eV": -2.09, "lower_mark_eV": -4.2, "upper_mark_eV": -0.6}, "Ru 4d": {"electrons_per_atom": 7.2, "centre_eV": -3.46, "lower_mark_eV": -6.1, "upper_mark_eV": -0.8}, "Ir 5d": {"electrons_per_atom": 7.8, "centre_eV": -4.18, "lower_mark_eV": -6.2, "upper_mark_eV": -1.2}}, "states_at_the_fermi_level_per_eV_per_atom": 1.2, "mean_states_per_eV_per_atom_in_ranges_from_the_fermi_level": {"−1.5 to 0 eV": 1.26, "−0.3 to 0 eV": 1.29, "0 to 0.3 eV": 1.19, "0 to 1.5 eV": 1.07}, "shares_at_the_fermi_level_percent": {"Ru 4d": 45, "Ni 3d": 38, "Ir 5d": 12, "the rest": 5}, "states_at_the_fermi_level_per_eV_per_atom_of_its_element": {"Ni 3d": 1.15, "Ru 4d": 1.35, "Ir 5d": 0.72}}, "structure": {"cell": {"a": 4.53, "b": 4.218, "c": 6.907, "beta": 108.46}, "sites": [["Ni", "2e", 0.0644, 0.25, 0.2923], ["Ni", "2e", 0.8715, 0.25, 0.9062], ["Ru", "2e", 0.459, 0.25, 0.0998], ["Ru", "2e", 0.6731, 0.25, 0.5112], ["Ir", "2e", 0.2563, 0.25, 0.7025]], "relaxed_in": "r²SCAN", "starting_structure": "a calculated one from the Alexandria database"}, "ground_state": {"method": "r²SCAN", "program": "our DFT code", "energy_above_hull_meV_per_atom": 93, "magnetic_order": "none"}, "notes_on_the_results": {"notes": ["Within 1.5 eV of the Fermi level the density of states, per eV and atom and averaged over about 0.1 eV, is highest (1.49) at −1.35 eV. Within 1.5 eV of the Fermi level it is lowest (0.46) at the upper end of that range."]}, "run_times": {"this_property": ["Our DFT code, r²SCAN single point with density of states (10 atoms, 432 k-points, 2,400-point k-mesh for the density of states): 88 s on 16 vCPUs (Intel Xeon)."]}}